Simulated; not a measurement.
{"formula": "Cr4GeTe8", "space_group": "F-43m", "property": "magnetic ground state among collinear orders", "method": {"name": "r²SCAN+rVV10", "program": "dft", "known_error": "On metals of V to Ni other than oxides and halides in our tests, it told rightly whether a magnet has a net moment or is an antiferromagnet in 82 of 96, made strong magnets' net moments 14% too large on average, and gave moments to 13 of 22 that have no magnetic order. Its competing phases and elements may have used one too. Put on one zero, their energies agreed within 0.13 meV per atom in nine of ten, but about one magnetic run in fifty ended in another state."}, "notes": ["The moments are spins alone, and a site's is that within a sphere whose radius is about 0.4 of its atom's shortest bond.", "A label such as Te2 counts that element's sites, in the structure's order.", "The values with spin–orbit coupling rest on a further run, with no atom moved and the spins started along c. All the others leave it out.", "The polarisation is averaged over about 0.1 eV.", "Moments that are too large can reverse the polarisation's sign, as they do in iron.", "In our tests, without rVV10, r²SCAN made most magnetic metals' net moments too large, a few by over half. A weak moment can be several times too large, and even a large one may not be real."], "caution": "Some of these results are doubtful; see the notes after them.", "values": {"magnetic_order": "ferromagnetic", "kind_of_order_is_decided_in_this_method": true, "net_moment_μB_per_formula_unit": 11.31, "magnetisation_T": 0.37, "site_moments_μB": {"Cr": 3.1, "Te2": -0.21, "Te1": -0.11}, "spin_polarisation_at_fermi_level_percent": 49, "with_spin_orbit": {"sizes_of_spin_moments_μB": {"Cr": 3.11, "Te": 0.15}, "net_spin_moment_μB_per_formula_unit": 11.56}, "without_it_on_the_same_k_points": {"sizes_of_spin_moments_μB": {"Cr": 3.11, "Te": 0.16}, "net_spin_moment_μB_per_formula_unit": 11.42}, "list_of_orders": [{"order": "parallel spins", "energy_meV_per_magnetic_atom": 0}, {"order": "spins opposed in none of the Cr–Cr pairs at 3.76 Å, half at 4.23 Å and half at 6.92 Å", "energy_meV_per_magnetic_atom": 8.2}, {"order": "spins opposed in none of the Cr–Cr pairs at 3.76 Å, 2/3 at 4.23 Å and 2/3 at 6.92 Å", "energy_meV_per_magnetic_atom": 10.6}, {"order": "spins opposed in 2/3 of the Cr–Cr pairs at 3.76 Å, none at 4.23 Å and 2/3 at 6.92 Å", "energy_meV_per_magnetic_atom": 54}]}, "structure": {"cell": {"a": 11.289}, "sites": [["Cr", "16e", 0.3823, 0.3823, 0.3823], ["Ge", "4a", 0, 0, 0], ["Te", "16e", 0.1371, 0.1371, 0.1371], ["Te", "16e", 0.6199, 0.6199, 0.6199]], "relaxed_in": "r²SCAN+rVV10", "starting_structure": "a calculated one, made by putting other elements into a structure from the Materials Project or the Crystallography Open Database and relaxing it with the learned potential PET-OMat"}, "ground_state": {"method": "r²SCAN+rVV10", "program": "dft", "energy_above_hull_meV_per_atom": 39}, "notes_on_the_results": {"notes": ["By their coarse meshes of k-points, the list's energies can be several meV off.", "The crystal's relaxation began in space group Imm2 with 13 atoms in the primitive cell, and ended within 0.03 Å of the higher symmetry of space group F-43m.", "This is the lowest state found from six collinear starts. The list's distances and energies, per Cr, are from rougher runs with fewer k-points, on the structure relaxed from parallel spins. With the two compared states relaxed and with the full k-points, the best other state lies 6.7 meV per Cr higher. The list leaves out further states, from +76 up.", "Spin–orbit coupling takes the ground state's density of states at the Fermi level from 0.27 to 0.20 per eV per atom."]}}